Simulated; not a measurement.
{"formula": "PtSi3As2", "space_group": "P1", "property": "point defect", "of": {"defect": "Se on As's site", "site": ["As", "1a", 0.4394, 0.6853, 0.3144]}, "method": {"name": "DD-RSH-CAM supercell at one k-point, with the atoms held where r²SCAN left them after a search in PBEsol, and corrected for its size", "program": "VASP 6.6.1, with our DFT code for the band gap and the permittivities, and pydefect 0.10.1 for the correction", "known_error": "Seventeen donors' levels were 0.19 eV from measured ones on average, but the six deeper than 0.1 eV were 0.4 off and the worst 1.7."}, "notes": ["Only the nearest neighbours are listed, so longer bonds may be left out.", "A shallow level's depth isn't the hybrid's own, since the model takes its mass and permittivity from the study in r²SCAN."], "caution": "Some of these results are doubtful; see the notes after them.", "structure": {"cell": {"a": 4.981, "b": 5.672, "c": 8.334, "alpha": 91.86, "beta": 93.25, "gamma": 108.06}, "sites": [["Pt", "1a", 0, 0, 0], ["Pt", "1a", 0.1417, 0.277, 0.428], ["Si", "1a", 0.1945, 0.7468, 0.8361], ["Si", "1a", 0.3239, 0.0518, 0.2341], ["Si", "1a", 0.4845, 0.312, 0.6563], ["Si", "1a", 0.7251, 0.6182, 0.102], ["Si", "1a", 0.8125, 0.2491, 0.1872], ["Si", "1a", 0.8188, 0.9044, 0.5021], ["As", "1a", 0.3373, 0.4081, 0.9124], ["As", "1a", 0.4394, 0.6853, 0.3144], ["As", "1a", 0.6402, 0.9866, 0.7515], ["As", "1a", 0.9402, 0.5613, 0.5942]], "relaxed_in": "r²SCAN", "starting_structure": "a calculated one from the Alexandria database"}, "values": {"host_band_gap_eV": 0.54, "stable_charges": [1, 0], "further_charges_may_be_stable": true, "transition_levels": [{"charges": "+1/0", "above_valence_band_eV": 0.54, "below_conduction_band_eV": 0.0, "kind": "shallow donor"}]}, "ground_state": {"method": "r²SCAN", "program": "our DFT code", "energy_above_hull_meV_per_atom": 0, "magnetic_order": "none"}, "notes_on_the_results": {"notes": ["Charges from +1 to −1 were calculated, in a supercell of 48 atoms whose images lie 10.0 Å apart. There, at one mean-value k-point, away from Γ, VASP relaxed twelve defect structures with PBEsol, and then, with r²SCAN, the best at each charge that the defect held. A relaxation stops, often at its first step in the second functional, once it is predicted to gain under 4 meV more in the first or 8 meV in the second, and that gain is counted. One that runs out of steps may have up to 50 meV left. The size correction (after Kumagai and Oba) uses a static permittivity of 19 to 22 by axis. Of three sites it is on the one that is lowest at a charge of +1, by 0.03 and 0.07 eV in PBEsol. Its other charges were started only there, and on another site its levels may differ. Of the four sites that As has, only three were calculated.", "VASP then ran DD-RSH-CAM on two of the defect's structures and on the perfect cell, with the atoms held. Those are the states that were stable in r²SCAN or might become so, and the hybrid hasn't tested any other charge. The valence-band top is the perfect cell's highest level, moved by r²SCAN's step from its k-point to the true top, and the gap of 0.5 eV is DD-RSH-CAM's by our DFT code. These values leave out spin–orbit coupling, which hardly changes the ground state's gap. DD-RSH-CAM's share of exact exchange falls from 100% at short range to 5% at long range, which is the inverse of the crystal's electronic permittivity, and is half way between at 0.4 Å. Where a band edge is made of d levels whose shell isn't full, DD-RSH-CAM's gap can be far too wide: by 1 to 3 eV in the monoxides from MnO to NiO (Liu et al., 2020, J. Phys.: Condens. Matter 32, 015502). In our tests it is 0.7 eV too wide in TiO₂, whose shell is empty, and in LiCoO₂, whose cobalt has no moment, it is 6.5 eV where HSE06 gives 4.2.", "As the Fermi level rises through the gap, the defect's charge goes from +1 to 0. (+1/0) is shallow: no deeper state of its electron was found, and a hydrogen-like model with a calculated band mass of 0.24 free-electron masses binds it by under 0.01 eV. No negative state was found to be stable in the gap.", "Counting from the valence-band top, the study from r²SCAN's energies, in HSE06's gap of 0.8 eV, has (+1/0) shallow, under 0.01 eV from the conduction-band bottom by a hydrogen-like model.", "At a charge of +1, it has 3 Si at 2.43 to 2.49 Å and 1 Pt at 2.66 Å, where As had 3 Si at 2.38 to 2.43 Å and 1 Pt at 2.58 Å.", "In DD-RSH-CAM some of the charge is in a band at a charge of 0, so that state is left out.", "This method can miss carriers that trap themselves on low-spin Co in its oxides, so it may miss one on Pt here, and a shallow level may in truth be deep. At a charge of −1 the extra electrons spread widely from each of the search's usual starting structures that settled in PBEsol, whose conduction band lies too low. So four distorted starting structures were relaxed again at a k-point where that band lies 0.28 eV higher. None gave a settled structure with those electrons localised in the gap. A DX centre isn't ruled out.", "These further numbers aren't settled. A state at a charge of 0 isn't counted, since some of the charge is in a band. If it is counted, then by DD-RSH-CAM's own states, at +1 and 0, (+1/0) lies 0.26 eV inside the conduction band. The energy of so spread an electron depends on the cell. At its one k-point, the perfect crystal's lowest empty level lies 0.55 eV above the conduction-band bottom, and the electron gains up to 0.11 eV by exchange with itself.", "The remaining notes are on the crystal's structure and ground state.", "At its size, the gap in r²SCAN is typically 20 to 40% too narrow, by our tests, and can be under half the real one."]}, "run_times": {"this_property": ["Our DFT code, r²SCAN DFPT permittivity and Born charges with their ground state (12 atoms, 120 k-points, further k-points of its own for the field's response): 2.5 min on 16 vCPUs (AMD EPYC).", "Our DFT code, RPA@r²SCAN dielectric matrix at one q-point with its ground state (12 atoms, 4 k-points, 931 empty bands, 150 eV screening cutoff): 73 s on 16 vCPUs (Intel Xeon).", "Our DFT code, DD-RSH-CAM single point (12 atoms, 80 k-points): 6.2 min on 16 vCPUs (Intel Xeon).", "Our DFT code, DD-RSH-CAM's screened stand-in single point with band energies (12 atoms, 80 k-points, bands at 9 k-points): 6.9 min on 16 vCPUs (Intel Xeon).", "Our DFT code, r²SCAN single point (12 atoms, 48 k-points): 9 s on 4 vCPUs (AMD EPYC).", "Our DFT code, HSE06 single point with band energies (12 atoms, 80 k-points, bands at 9 k-points): 7.0 min on 16 vCPUs (Intel Xeon).", "Our DFT code, r²SCAN single point with band energies (12 atoms, 90 k-points, bands at 4 k-points): 41 s on 4 vCPUs (Intel Xeon).", "Our DFT code, r²SCAN DFPT Γ-point phonons, permittivity and Born charges with their ground state (12 atoms, 120 k-points, further k-points of its own for the field's response): 4.0 min on 16 vCPUs (AMD EPYC).", "pydefect, finite-size charge corrections, 12 runs: 2 to 3 s each on 4 vCPUs (AMD EPYC), summing to 26 s.", "Its runs, timed or not, include those on the perfect crystal, and the semilocal search for the defect's structures."]}}